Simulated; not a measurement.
{"formula": "MnSnO(PO4)", "space_group": "P-1", "property": "effective masses", "method": {"name": "r²SCAN+U without spin–orbit coupling or phonons, as the bare bands' conductivity masses, averaged over each edge's carriers at 300 K", "program": "The DFT code and BoltzTraP2 26.3.1"}, "notes": ["A carrier's mass is the harmonic mean over directions.", "The distance to the next band is the least at one k-point, among the states within 0.1 eV of the edge.", "The moments are held in their order, which a real crystal may have lost at 300 K. Another order, even of nearly the same energy, can halve or double a heavy mass.", "These masses can depend strongly on the U, and with the same U two codes differed by a quarter in one of our tests. Real carriers in such a crystal may hop as small polarons, which are left out.", "The remaining notes are on the crystal's structure and ground state.", "In our tests on oxides of divalent Mn or Ni, the gap in r²SCAN with a U was mostly too narrow, by up to 1.8 eV.", "r²SCAN+U can choose the wrong magnetic order, or give one to a crystal that really has none."], "caution": "Some of these results are doubtful; see the notes after them.", "structure": {"cell": {"a": 5.248, "b": 6.229, "c": 6.494, "alpha": 104.55, "beta": 110.14, "gamma": 97.89}, "sites": [["Mn", "2i", 0.1648, 0.1134, 0.2923], ["Sn", "2i", 0.4167, 0.7231, 0.9727], ["P", "2i", 0.1729, 0.6658, 0.3869], ["O", "2i", 0.0451, 0.4196, 0.2131], ["O", "2i", 0.0601, 0.2295, 0.5838], ["O", "2i", 0.2485, 0.0152, 0.9561], ["O", "2i", 0.335, 0.8091, 0.2846], ["O", "2i", 0.3975, 0.6726, 0.6189]], "relaxed_in": "r²SCAN+U (U = 1.7 eV on Mn)", "starting_structure": "a calculated one from the Open Quantum Materials Database"}, "values": {"electron_mass_mₑ": 0.96, "electron_masses_by_direction_mₑ": {"at 11° from b": 0.44, "at 22° from [10−1]": 1.5, "at 15° from the normal to the bc plane": 4.6}, "electron_density_of_states_mass_mₑ": 2.5, "effective_density_of_conduction_states_at_300_K_per_cm3": 9.9e+19, "distance_to_the_next_conduction_band_of_its_spin_eV": 0.02, "hole_mass_mₑ": 8.6, "hole_masses_by_direction_mₑ": {"at 22° from [111]": 5.5, "at 9° from [10−1]": 7.2, "at 10° from b": 36}, "hole_density_of_states_mass_mₑ": 6.5, "effective_density_of_valence_states_at_300_K_per_cm3": 4.2e+20, "distance_to_the_next_valence_band_of_its_spin_eV": 0.22}, "ground_state": {"method": "r²SCAN+U", "program": "dft", "energy_above_hull_meV_per_atom": 56, "magnetic_order": "antiferromagnetic"}, "notes_on_the_results": {"notes": ["The magnetic cell is twice as large as the crystal's primitive cell. That folds the bands, so the next band can be the same one, brought from another wavevector."], "on_the_method": {"known_error": "We have no test on magnets or on bands as narrow as its holes', whose masses depend strongly on the functional and the U, and whose real carriers often hop as small polarons."}}, "run_times": {"this_property": ["r²SCAN+U single point with band energies, 6 runs (32 atoms, 120 k-points, spin-polarised): from 28 s (bands at 1 k-point) to 1.9 min (bands at 286 k-points) on 16 vCPUs (AMD EPYC), summing to 8.6 min.", "BoltzTraP2, band interpolation and Boltzmann transport (32 atoms, 12 bands, 592 irreducible k-points): 8 s on 4 vCPUs (AMD EPYC).", "Together these used 2.3 vCPU-hours."]}}